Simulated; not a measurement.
{"formula": "Rb2TcCl6", "space_group": "Fm-3m", "property": "Bader charges", "method": {"name": "r²SCAN+rVV10, with Bader's analysis of the density", "program": "our DFT code", "known_error": "In our tests on over 100 crystals, our DFT code's and VASP's mean charges of an element differed by 0.01 e in the median, and by about 0.3 e at most, in perchlorates, where our DFT code's match a calculation with all the electrons."}, "notes": ["A Bader charge is not an oxidation state: in a salt it's usually smaller, and in an alloy it also counts how the atoms share the space.", "Our own script averages the atoms' charges, and gives any maximum of the density on a bond between two like atoms of a non-metal or metalloid to those atoms.", "The remaining notes are on the crystal's structure and ground state.", "Without a U, the gap in r²SCAN+rVV10 of a compound with moments on an open d shell can be several times too narrow.", "r²SCAN+rVV10 can choose the wrong magnetic order, or give one to a crystal that really has none."], "structure": {"cell": {"a": 9.867}, "sites": [["Rb", "8c", 0.25, 0.25, 0.25], ["Tc", "4a", 0, 0, 0], ["Cl", "24e", 0.2394, 0, 0]], "relaxed_in": "r²SCAN+rVV10", "starting_structure": "a calculated one from the Materials Project"}, "values": {"mean_charges_e": {"Rb": 0.88, "Tc": 1.72, "Cl": -0.58}, "mean_basin_volumes_Å3": {"Rb": 26.5, "Tc": 12.2, "Cl": 29.1}}, "ground_state": {"method": "r²SCAN+rVV10", "program": "our DFT code", "energy_above_hull_meV_per_atom": 0, "magnetic_order": "antiferromagnetic"}, "run_times": {"this_property": ["Our DFT code, r²SCAN+rVV10 single point with Bader charges (18 atoms, 108 k-points, spin-polarised): 73 s on 16 vCPUs (Intel Xeon)."]}}